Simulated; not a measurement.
{"formula": "C14H10Cl2Fe2O4Si", "space_group": "C2/c", "property": "orbital make-up of the electronic states", "method": {"name": "r²SCAN+rVV10, with Löwdin's projections of the states", "program": "our DFT code", "known_error": "In our tests on 61 crystals, our DFT code and VASP agreed within 0.05 eV on a centre and 1 point on a share nine times in ten, but another choice of orbitals often changes a share by 10 to 60% of itself, and typically moves a centre by 0.1 eV, or by 0.3 for an early metal's d and 0.7 for a metal's p."}, "notes": ["Our DFT code projects the states on free atoms' orbitals, made orthogonal by Löwdin's method, and our own script averages over energy, so counts and shares are approximate.", "A shell's centre is the mean energy of the middle 80% of its filled states, over all its element's atoms, and its marks are the means around their 10% and 90% points. Its count includes its share of the bonds, so a formally empty shell has one too.", "What a shell has below the lowest energy that is counted, as in the 2s bands of N, O and F, is left out, so its count can be short.", "Energies are from the valence-band top, and states are counted down to −12 eV. A shell may have gaps between its marks, so its centre is a mean and needn't be a level. Weight in a distant band can pull a mark far out, and the centre too.", "The shares of the highest filled and the lowest empty state are means over any states that are degenerate with them. Those within 0.3 eV can differ, since a flatter band nearby can outweigh that state.", "The rest of the states lies in shells that aren't named, such as most elements' outer s, or in no orbital, as between the atoms. Most metals' empty p shells aren't projected on, so their neighbours' counts and shares take in part of that weight.", "The remaining notes are on the crystal's structure and ground state.", "In a crystal of molecules, the gap in r²SCAN+rVV10 was typically 35 to 45% narrower than by G₀W₀ in our tests."], "structure": {"cell": {"a": 18.691, "b": 7.435, "c": 13.33, "beta": 120.97}, "sites": [["Fe", "8f", 0.1235, 0.2433, 0.3056], ["H", "8f", 0.0109, 0.1944, 0.0578], ["H", "8f", 0.039, 0.0879, 0.7017], ["H", "8f", 0.1558, 0.3568, 0.1279], ["H", "8f", 0.2031, 0.0983, 0.86], ["H", "8f", 0.2233, 0.3239, 0.6861], ["Si", "4e", 0, 0.387, 0.25], ["C", "8f", 0.0701, 0.1536, 0.1313], ["C", "8f", 0.085, 0.0053, 0.2068], ["C", "8f", 0.1273, 0.1792, 0.4326], ["C", "8f", 0.1475, 0.2389, 0.1679], ["C", "8f", 0.1714, 0.4483, 0.3616], ["C", "8f", 0.1727, -0.0022, 0.2896], ["C", "8f", 0.2113, 0.1417, 0.2657], ["O", "8f", 0.1317, 0.135, 0.5186], ["O", "8f", 0.2051, 0.4171, 0.9], ["Cl", "8f", 0.0184, 0.427, 0.884]], "relaxed_in": "r²SCAN+rVV10", "starting_structure": "a measured one from the Crystallography Open Database"}, "values": {"filled_shells": {"Fe 3d": {"electrons_per_atom": 6.8, "centre_eV": -1.38, "lower_mark_eV": -5.5, "upper_mark_eV": -0.2}, "H 1s": {"electrons_per_atom": 0.7, "centre_eV": -6.44, "lower_mark_eV": -9.0, "upper_mark_eV": -4.3}, "Si 3p": {"electrons_per_atom": 1.9, "centre_eV": -2.79, "lower_mark_eV": -6.4, "upper_mark_eV": -0.2}, "C 2p": {"electrons_per_atom": 2.7, "centre_eV": -5.03, "lower_mark_eV": -8.8, "upper_mark_eV": -1.6}, "O 2p": {"electrons_per_atom": 4.4, "centre_eV": -5.91, "lower_mark_eV": -8.7, "upper_mark_eV": -2.6}, "Cl 3p": {"electrons_per_atom": 5.4, "centre_eV": -2.54, "lower_mark_eV": -5.1, "upper_mark_eV": -1.2}}, "shares_within_0.3_eV_of_the_valence_band_top_percent": {"Fe 3d": 48, "C 2p": 25, "O 2p": 9, "Si 3p": 8, "Cl 3p": 6, "the rest": 4}, "shares_within_0.3_eV_of_the_conduction_band_bottom_percent": {"Fe 3d": 43, "C 2p": 30, "O 2p": 3, "Si 3p": 2, "Cl 3p": 2, "the rest": 20}, "shares_of_the_highest_filled_state_percent": {"Fe 3d": 43, "C 2p": 27, "Si 3p": 10, "O 2p": 9, "Cl 3p": 5, "the rest": 5}, "shares_of_the_lowest_empty_state_percent": {"Fe 3d": 46, "C 2p": 22, "Cl 3p": 4, "Si 3p": 2, "O 2p": 1, "the rest": 24}}, "ground_state": {"method": "r²SCAN+rVV10", "program": "our DFT code", "energy_above_hull_meV_per_atom": 330, "magnetic_order": "none"}, "run_times": {"this_property": ["Our DFT code, r²SCAN+rVV10 single point with density of states (66 atoms, 4×4×4 k-mesh, 9×9×9 k-mesh for the density of states): 10 min on 16 vCPUs (Intel Xeon)."]}}